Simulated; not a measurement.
{"formula": "CrIrGa2", "space_group": "Fm-3m", "property": "magnetocrystalline anisotropy and orbital moments", "method": {"name": "r²SCAN with spin–orbit coupling, by second variation with a local stand-in for r²SCAN's exchange–correlation kernel in the spins' response", "program": "dft", "known_error": "We haven't tested its orbital moments against measurements."}, "notes": ["Orbital moments are means over a site's atoms, within atomic spheres, in second variation, and positive where parallel to the atom's spin.", "The finest k-mesh has 729 points, with 44 empty bands and a smearing of 0.1 eV.", "The remaining notes are on the crystal's structure and ground state.", "r²SCAN puts the magnetic metals Cr, Fe and Co too low in energy beside many of their compounds, so one that has been made can seem unstable, most of all where that element is among its competing phases.", "r²SCAN can give a metal moments that are too large, or that the real one lacks, and can choose the wrong order."], "values": {"anisotropy_constant_MJ_per_m3": null, "spin_magnetisation_T": 0.69, "orbital_moments_μB": {"spins along a": {"Cr": 0.016, "Ga": 0.003}}}, "structure": {"cell": {"a": 6.081}, "sites": [["Cr", "4a", 0, 0, 0], ["Ir", "4b", 0.5, 0.5, 0.5], ["Ga", "8c", 0.25, 0.25, 0.25]], "relaxed_in": "r²SCAN", "starting_structure": "a calculated one from the Alexandria database"}, "ground_state": {"method": "r²SCAN", "program": "dft", "energy_above_hull_meV_per_atom": 34, "magnetic_order": "ferromagnetic"}, "notes_on_the_results": {"notes": ["Spin–orbit coupling is added to the collinear state by second variation. In r²SCAN the spin moments within atomic spheres are Cr 3.26, Ga −0.05 μB.", "The crystal and its order are cubic, so to second order in the coupling no direction is favoured. The fourth-order constant that is left isn't calculated. In a metal it is usually some hundredths of a MJ/m³, but can be much more where an atom has a large orbital moment."]}, "run_times": {"this_property": ["r²SCAN single point with force-theorem magnetic anisotropy (4 atoms, 9×9×9 k-mesh, spin-polarised): 30 s on 4 vCPUs (Intel Xeon)."]}}